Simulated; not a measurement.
{"formula": "NaZnSiO3(OH)", "space_group": "P2_12_12_1", "property": "electronic permittivity and Born charges", "method": {"name": "HSE06 perturbation theory, with the ions held, on the structure from r²SCAN", "program": "dft", "known_error": "In our tests of HSE06 on 19 crystals without moments, the electronic permittivity was typically 2% from the measured one, and at worst 35% too low, but no tested crystal was molecular or hydrogen-bonded."}, "notes": ["The indices and the reflectance, at normal incidence, hold well below the gap and above the vibrations, and the polarisability is by Clausius and Mossotti's relation. A single permittivity is a mean over directions, and the single index and the reflectance follow from the mean electronic permittivity. The principal indices are listed lowest first, and the birefringence is their spread.", "Tensors have x along a and y in the plane of a and b, and a Born tensor is that of the atom at its site's listed position, with a row for each direction of the field. An element's sites are numbered in the structure's order.", "The structure's stability wasn't tested in HSE06.", "The remaining notes are on the crystal's structure and ground state.", "The gap in r²SCAN is typically 20 to 30% too narrow, by our tests."], "values": {"electronic_permittivity": 2.52, "refractive_index": 1.59, "principal_refractive_indices": [1.576, 1.582, 1.603], "birefringence": 0.027, "reflectance_below_the_gap": 0.052, "electronic_polarisability_Å3_per_formula_unit": 7.39, "electronic_permittivity_tensor": [[2.48, 0, 0], [0, 2.57, 0], [0, 0, 2.5]], "born_charges_e": [{"site": "Na", "mean": 1.12, "tensor": [[1.17, 0, 0], [-0.03, 1.08, 0.03], [0.03, 0.08, 1.11]]}, {"site": "Zn", "mean": 2.05, "tensor": [[2.07, 0.01, -0.02], [-0.09, 2.0, 0.04], [0.04, 0.02, 2.07]]}, {"site": "H", "mean": 0.78, "tensor": [[0.36, -0.24, -0.06], [-0.47, 1.53, 0.4], [-0.1, 0.36, 0.43]]}, {"site": "Si", "mean": 2.93, "tensor": [[2.91, 0.23, -0.18], [-0.02, 2.89, -0.01], [0.31, -0.1, 3.0]]}, {"site": "O1", "mean": -1.82, "tensor": [[-1.23, -0.02, -0.08], [-0.11, -1.86, -0.08], [-0.2, -0.01, -2.37]]}, {"site": "O2", "mean": -1.57, "tensor": [[-1.18, -0.04, 0.16], [0.02, -2.36, 0.1], [0.12, -0.03, -1.18]]}, {"site": "O3", "mean": -1.8, "tensor": [[-1.87, 0.06, 0.39], [0.02, -1.98, -0.43], [0.35, -0.43, -1.56]]}, {"site": "O4", "mean": -1.68, "tensor": [[-2.24, 0.08, 0.3], [0.17, -1.31, -0.12], [0.42, -0.14, -1.49]]}]}, "structure": {"cell": {"a": 5.143, "b": 7.648, "c": 9.359}, "sites": [["Na", "4a", 0.0263, 0.2085, 0.3342], ["Zn", "4a", 0.0224, 0.1102, 0.9897], ["H", "4a", 0.0252, 0.2815, 0.6232], ["Si", "4a", 0.0111, 0.4853, 0.8386], ["O", "4a", 0.0815, 0.9625, 0.8263], ["O", "4a", 0.107, 0.1683, 0.5912], ["O", "4a", 0.1321, 0.832, 0.5691], ["O", "4a", 0.1752, 0.5187, 0.3501]], "relaxed_in": "r²SCAN", "starting_structure": "a calculated one from the Materials Project"}, "ground_state": {"method": "r²SCAN", "program": "dft", "energy_above_hull_meV_per_atom": 0, "magnetic_order": "none"}, "run_times": {"this_property": ["HSE06 single point (32 atoms, 12 k-points): 55 s on 16 vCPUs (Intel Xeon).", "HSE06 DFPT permittivity and Born charges with their ground state (32 atoms, 12 k-points, further k-points of its own for the field's response): 3.0 min on 16 vCPUs (Intel Xeon).", "Together these used 63 vCPU-minutes."]}}